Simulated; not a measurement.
{"title": "On Mo(110) with an adatom, one Mo atom takes 1 CO", "sort": "ligands on a metal's adatom", "process": "A model of a step in thermal atomic layer etching. Materials and reagents are varied systematically, so this pair needn't be a known or workable etch.", "surface": "Mo(110) with an adatom. The reacting atom is the added Mo. It starts with 4 Mo as neighbours.", "notation": "Each energy is that of its equation's right side less the left, so it's negative where energy is released. What isn't in square brackets is a gas.", "series": [{"series": "On metals with an adatom, a metal atom takes 1 CO", "what_changes": "the surface", "here": "Mo(110) with an adatom"}, {"series": "On a body-centred cubic metal's (110) face with an adatom, a metal atom takes 1 CO", "what_changes": "the metal", "here": "Mo"}, {"series": "On Mo(110) with an adatom, one Mo atom takes one CO after another", "what_changes": "their number", "here": 1}], "method": {"slab": "The slab was cut from the crystal at r²SCAN+rVV10's lattice, with 3 atomic layers, of which the lowest is held at the bulk's places. One further atom sits where the crystal would go on. For this record DFT relaxed all but the 25 held atoms of the slab's 76 (Mo₇₆), in a periodic cell of 15.72 by 13.61 Å at 55° (1.75 nm²) that is 25 Å high.", "dft": "Plane-wave PAW DFT in our DFT code, with a cutoff of 570 eV (around which the plane waves fade out), a 3×3 mesh of k-points centred on Γ, Gaussian smearing of 0.1 eV and a dipole correction. Each gas is one molecule in a box, at the same cutoff. Structures were converged on r²SCAN+rVV10's own forces, to 0.03 eV/Å unless a doubt says otherwise, by our optimiser, in which a learned potential only chooses the next point. Each energy is then a single point with a search for lower electronic states, magnetic ones included. The values in rev-vdW-DF2 and RPBE are such single points on r²SCAN+rVV10's structures, and not those methods' own minima or saddles. RPBE has no dispersion term, so can put a state that dispersion binds, as it does a large adsorbed molecule, far too high.", "search": "Each changed surface was searched with the potential PET-MAD-S 1.6, learned from r²SCAN without spin, with D3(BJ) added, in 144 relaxations from random starts, short hot dynamics and ligands placed anew. The lowest forms were then annealed and ranked again by a second learned potential, for further starts. Only forms in which every ligand is whole and bonded to the reacting atom, and no other metal atom has moved by over 1.6 Å, were counted. Each ligand also had to be no more than 0.3 Å further from the adatom than from the terrace. Molecules' shapes and spins were searched with the learned potential OrbMol-v2. DFT relaxed the lowest one or few of each, and its own lowest is given. A lower form may exist.", "crystal": "The bulk crystal is Mo in the space group Im-3m, relaxed in r²SCAN+rVV10, with a 21×21×21 mesh of k-points."}, "known_errors": ["This sort of step hasn't been checked against measurements on surfaces.", "A search with twice the effort and another seed led DFT to a form of one of the changed surfaces over 0.1 eV lower in 11 of 46 repeated cases (by up to 1.33 eV). Those repeats were made without any deeper search. On halides, slabs with 1.5 to 2.1 times the atoms changed 12 cases' energies by 0.076 eV on average (2.1% of their mean size), and by at most 0.22. VASP, on the same structures and where it found the same total moments, changed 26 cases' energies by 0.035 eV on average (1.3% of their mean size), and by at most 0.18. A finer k-mesh changed 24 cases' energies by 0.007 eV on average (0.2% of their mean size), and by at most 0.08.", "Molecules and crystals passed our check of the changes between like cases, against measured or tabulated enthalpies, which include the vibrations that these energies lack. r²SCAN+rVV10's mean errors, with their shares of the enthalpies' mean size, were 0.17 eV (5%) for 19 sublimations of halides, 0.10 eV (9%) for 13 gaseous dimers and adducts, 0.31 eV (33%) for 9 gas reactions that each exchange two to four F for Cl (half of it from InF₃ alone) and 0.33 eV (35%) for 4 reactions that form gaseous acetylacetonates. In the first two groups its values mostly lie above the enthalpies. On r²SCAN+rVV10's structures the four shares were 4, 8, 50 and 52% in HSE06-D3(BJ); 11, 10, 39 and 46% in rev-vdW-DF2; 43, 42, 41 and 53% in RPBE; 4, 5, 35 and 24% in ωB97M-V.", "No carbonyl was checked against measurements, and these methods may all bind CO far too strongly. The hybrids bind two CO to gaseous CoCl₂, NiCl₂ and CuCl 24 to 59% more weakly than r²SCAN+rVV10 does.", "Energies are electronic ones, extrapolated to no smearing, with no zero-point, thermal or entropy terms and no spin–orbit coupling. They hold for this slab and coverage, and the slab's size wasn't varied for this case.", "These are differences between minima. No barrier was calculated, nor any decomposition of the ligands, and each gas is the one written molecule, though some would condense or form larger ones."], "values": [{"quantity": "energy to take up the last ligand", "definition": "[the starting surface] + CO → [the surface with 1 CO on its Mo atom]", "eV": {"r²SCAN+rVV10": -2.42, "rev-vdW-DF2": -2.2, "RPBE": -1.62}, "agreement": "The 2 methods with dispersion agree on the sign, and span 0.22 eV, or 9% of r²SCAN+rVV10's value. RPBE, without dispersion, has the same sign as r²SCAN+rVV10."}, {"quantity": "energy for the atom to leave with its ligands", "definition": "[the surface with 1 CO on its Mo atom] → [the surface without its Mo atom] + Mo(CO)", "eV": {"r²SCAN+rVV10": 6.77, "rev-vdW-DF2": 6.94, "RPBE": 5.6}, "agreement": "The 2 methods with dispersion agree on the sign, and span 0.17 eV, or 3% of r²SCAN+rVV10's value. RPBE, without dispersion, has the same sign as r²SCAN+rVV10."}, {"quantity": "energy of the whole removal from this site", "definition": "[the starting surface] + CO → [the surface without its Mo atom] + Mo(CO)", "eV": {"r²SCAN+rVV10": 4.35, "rev-vdW-DF2": 4.74, "RPBE": 3.98}, "agreement": "The 2 methods with dispersion agree on the sign, and span 0.39 eV, or 9% of r²SCAN+rVV10's value. RPBE, without dispersion, has the same sign as r²SCAN+rVV10."}, {"quantity": "energy of the whole removal from the bulk crystal", "definition": "[one Mo atom's share of the bulk crystal] + CO → Mo(CO)", "eV": {"r²SCAN+rVV10": 5.28, "rev-vdW-DF2": 5.62, "RPBE": 4.75}, "agreement": "The 2 methods with dispersion agree on the sign, and span 0.34 eV, or 6% of r²SCAN+rVV10's value. RPBE, without dispersion, has the same sign as r²SCAN+rVV10."}], "notes": ["In the surface with 1 CO on its Mo atom one CO has a Bader charge of -1.1, so the surface has reduced it, and it's no longer a plain neutral donor.", "With 1 CO, a CO is bound side-on, by its O too."], "states": {"about": "All of these are r²SCAN+rVV10's, unless a key names another method. An atom's number is its place in the cell, and a bonded neighbour is any atom within about 1.3 times the sum of the covalent radii. Atoms' moments are Hirshfeld's. Where a molecule has no bound empty level, its LUMO is a state of its box. A d band's centre is taken from 10 eV below the Fermi level to 5 eV above. The dipole is the whole cell's, and is positive where its positive end is on top. Numbers differ from state to state. Positions are those of the reacting atom, its ligands and their bonded neighbours, or of the atoms around a vacancy, with the vacuum along +z.", "each": [{"state": "the starting surface", "formula": "Mo₇₆", "bonded_neighbours_Å": {"Mo76": "Mo63 2.39, Mo64 2.39, Mo68 2.76, Mo59 2.76"}, "bonds_that_tie_it_to_the_surface_Å": {"Mo76": [2.39, 2.39, 2.76, 2.76]}, "bader_charges_e": {"Mo76": -0.08}, "work_function_eV": 4.55, "d_band_centres_from_the_fermi_level_eV": {"Mo76": -0.06}, "dipole_e_Å": 0.25, "positions_Å": "Mo59 11.00 2.27 10.39; Mo63 9.42 4.45 10.30; Mo64 12.59 4.45 10.30; Mo68 11.00 6.63 10.39; Mo76 11.00 4.45 12.09"}, {"state": "the surface with 1 CO on its Mo atom", "formula": "Mo₇₆CO", "other_starts_relaxed_by_dft_lie_higher_by_eV": [0.11, 0.11, 0.11], "bonded_neighbours_Å": {"Mo76": "O78 2.14, C77 2.31, Mo63 2.40, Mo64 2.46, Mo59 2.76, Mo68 2.91"}, "bonds_that_tie_it_to_the_surface_Å": {"Mo76": [2.4, 2.46, 2.76, 2.91]}, "ligands'_bonds_to_metal_atoms_Å": ["CO: C77–Mo58 2.09, C77–Mo59 2.30, C77–Mo63 2.41, C77–Mo76 2.31, O78–Mo76 2.14"], "rise_from_its_starting_place_Å": 0.04, "bader_charges_e": {"Mo76": 0.36, "C77": 0.05, "sum over the ligands": -1.12}, "work_function_eV": 4.76, "d_band_centres_from_the_fermi_level_eV": {"Mo76": -0.09}, "dipole_e_Å": 0.04, "positions_Å": "Mo58 7.89 2.25 10.40; Mo59 11.04 2.21 10.33; Mo63 9.41 4.48 10.29; Mo64 12.58 4.44 10.32; Mo68 11.00 6.64 10.41; Mo76 10.93 4.30 12.14; C77 9.35 2.63 11.84; O78 9.69 2.81 13.05"}, {"state": "CO", "formula": "CO", "bader_charges_e": {"C1": 1.21}}, {"state": "the surface without its Mo atom", "formula": "Mo₇₅", "work_function_eV": 4.85, "dipole_e_Å": 0.0}, {"state": "Mo(CO)", "formula": "MoCO", "other_starts_relaxed_by_dft_lie_higher_by_eV": [0.0, 0.0, 0.07, 0.07], "bonded_neighbours_Å": {"Mo1": "C2 1.92"}, "bader_charges_e": {"Mo1": 0.47, "C2": 0.7}, "moments_muB": {"molecule": 4.0, "Mo1": 3.94}, "homo_lumo_gap_eV": {"r²SCAN+rVV10": 0.8}, "positions_Å": "Mo1 9.31 7.37 7.49; C2 7.68 8.15 8.13; O3 6.69 8.63 8.52"}]}, "run_times": ["r²SCAN+rVV10 relaxation in our DFT code, with the learned potential PET-MAD choosing the steps, 5 runs (76 to 78 atoms): 665 to 1,213 s each on 32 vCPUs (AMD EPYC).", "r²SCAN+rVV10 single point in our DFT code, with a search for lower electronic states, 5 runs (76 to 78 atoms): 688 to 938 s each on 32 vCPUs (AMD EPYC, Intel Xeon).", "rev-vdW-DF2 single point in our DFT code, with a search for lower electronic states, 3 runs (75 to 78 atoms): 564 to 924 s each on 16 vCPUs (AMD EPYC, Intel Xeon).", "RPBE single point in our DFT code, with a search for lower electronic states, 3 runs (75 to 78 atoms): 435 to 505 s each on 16 vCPUs (AMD EPYC, Intel Xeon).", "search for low forms with the learned potential PET-MAD and D3(BJ), 2 runs (75 to 78 atoms): 1,471 to 1,546 s each on 16 vCPUs (AMD EPYC).", "anneals by molecular dynamics, and relaxations with a learned potential, and not DFT, 2 runs (75 to 78 atoms): 67 to 107 s each on one shared H100.", "search for a molecule's low forms with the learned potential OrbMol-v2, 2 runs (3 atoms): 7 to 24 s each on 8 vCPUs (AMD EPYC, Intel Xeon).", "r²SCAN+rVV10 relaxation of a molecule in our DFT code, with the learned potential OrbMol-v2 choosing the steps, 6 runs (2 to 3 atoms): 11 to 217 s each on 16 vCPUs (AMD EPYC).", "r²SCAN+rVV10 single point of a molecule in our DFT code, with a search for lower electronic states, 6 runs (2 to 3 atoms): 36 to 1,511 s each on 8 vCPUs (AMD EPYC).", "rev-vdW-DF2 single point of a molecule in our DFT code, with a search for lower electronic states, 2 runs (2 to 3 atoms): 18 to 126 s each on 8 vCPUs (AMD EPYC).", "RPBE single point of a molecule in our DFT code, with a search for lower electronic states, 2 runs (2 to 3 atoms): 11 to 59 s each on 8 vCPUs (AMD EPYC).", "r²SCAN+rVV10 relaxation in our DFT code, with the learned potential PET-MAD choosing the steps (75 atoms): 216 s on 16 vCPUs (AMD EPYC).", "r²SCAN+rVV10 single point in our DFT code, with a search for lower electronic states (75 atoms): 1,522 s on 16 vCPUs (Intel Xeon).", "r²SCAN+rVV10 single point of the bulk crystal in our DFT code, with a search for lower electronic states (1 atoms): 14 s on 16 vCPUs (AMD EPYC).", "rev-vdW-DF2 single point of the bulk crystal in our DFT code, with a search for lower electronic states (1 atoms): 10 s on 16 vCPUs (AMD EPYC).", "RPBE single point of the bulk crystal in our DFT code, with a search for lower electronic states (1 atoms): 9 s on 16 vCPUs (AMD EPYC)."]}